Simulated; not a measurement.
{"subject": "A step of wet etching: the Ta–N bond of TaO(OH)₂–NHTaO(OH)₂, attacked in water by H₂O₂, keeping its O–O bond, with 3 further water molecules", "context": "The cluster is a free molecule that stands for one site of the oxidised surface of a nitride of Ta, with no lattice to hold it. A metal starts with at most four neighbours here, fewer than it has in many solids, and so may react far more easily than its film. Its levels include its uptake of water, which is taken to be fast, so they aren't like for like with a nonmetal's. It can take up only the case's own few waters, which it shares with any second metal, so it may still have too few. The etchant is met in peroxide baths. Clusters and etchants are crossed systematically, so this needn't be a workable etch, and one step's rate isn't a film's etch rate.", "cluster_smiles": "[O]=[Ta]([OH])([OH])[NH:2][Ta:1](=[O])([OH])[OH]", "etchant_smiles": "[OH:3]O", "numbered_atoms": "1 is the centre, 2 leaves it, and 3 or an atom like it attacks. Protons on N, O, S and halogens are free to move, so the names are of the starting forms.", "total_charge": 0, "method": {"search": "A learned potential (OrbMol-v2), with a correction for the solvent that we fitted to DFT, searched at random for the complexes, intermediates and saddles, with protons passing directly or by way of the other molecules. It kept only paths on which the named etchant breaks the named bond, though a water may bind the centre too, and which leave the cluster's other bonds whole. So an attack by another of the molecules, on another bond or on a capping group may be faster. It also left out structures with a further bridge to a metal, which can be much lower. Most of that search ran on a quicker network that we taught to copy the potential, which then refined the lowest. A second search tried more of the waters on each metal, and other ways of sharing them and their protons, at the minima and saddles of the likelier paths, and a third did so again at those that then seemed to decide the barrier. DFT converged those that seemed clearly lower, and ωB97M-V chose among them. B3LYP-D4 binds each of a metal's ligands about 10 kJ/mol more weakly than ωB97M-V. That, and its liking for H₃O⁺, were then allowed for in choosing those forms, the paths and the side wells. All structures are closed shells, so no path by way of radicals, or of the solid's own electrons and holes, was searched.", "structures_and_vibrations": "B3LYP-D4 in PySCF, in a C-PCM continuum of water with SMD's radii (but at least 2 Å for metals), then converged the lowest candidates, followed each saddle downhill to both its ends by relaxations in short steps, and gave the vibrations, by differences of its forces. Its basis is def2-SVP on H to F, and def2-TZVP on heavier atoms without the main groups' f functions, with diffuse functions on N, chalcogens and halogens. Every structure, vibration and energy here is from DFT or beyond. ", "energies": "Final energies are single points by PySCF, in the def2-TZVPD basis with density fitting, in SMD's continuum of water at 25 °C, with SMD18's radii for Br and I and at least 2 Å for each metal. Elements past Kr have def2's scalar-relativistic core potentials, and there is no other relativity, no spin–orbit coupling and no counterpoise correction. The second continuum is C-PCM, with 1.2 times the van der Waals radii (1.32 Å for H, and at least 2.4 Å for metals) and no surface tensions. The values in a vacuum are on the same structures. There most ions with two or more negative charges don't bind their last electrons, which only the basis holds in. CCSD(T) is a composite estimate of its basis limit in a vacuum, with ωB97M-V's solvation energy added: Hartree–Fock in quadruple zeta, MP2's correlation extrapolated from triple and quadruple zeta (both by PySCF), and Psi4's DLPNO-CCSD(T) less its local MP2 in triple zeta, with its normal cut-offs, but for a tight one on pairs and looser ones on triples. The bases are jun-cc-pV(n+d)Z for H, B to F and Al to Cl, cc-pwCVnZ for the d block, and aug-cc-pwCVnZ less its highest diffuse shell for the heavier p block, with core potentials from Cu on. The d block's outer cores and the heavier p block's d shells are correlated, and other cores are frozen. On 14 small reactions of ours, the local approximation was 0.014 eV (0.6% of their mean size) from canonical CCSD(T) on average, and at most 0.04 eV (3%), and bound every complex a little too weakly.", "charges_and_bond_orders": "Charges, Wiberg's bond orders (both in intrinsic atomic orbitals) and frontier levels are ωB97M-V's in SMD. Atoms are numbered by their lines in that point's own structure, and angles are in degrees.", "free_energies": "A free energy adds to each method's energy the zero-point and thermal terms of a rigid rotor and harmonic oscillator, with Grimme's free-rotor entropy for soft modes, at 1 mol/L. Each state is the lowest arrangement that was found for it, with no symmetry number or entropy of conformers, so values are for one bond. Changes of conformer and of hydrogen bonds, the moves of protons away from an intermediate's centre or within the reactants' and products' complexes, and a metal's uptake of water are all taken to be fast.", "barriers_and_rates": "The barrier is the largest rise in free energy along the path, from the separate reactants, their complex, or any intermediate that is reached before that rise's top. B3LYP-D4, with estimated thermal terms, judges which minima off the path are so reached. But where such a minimum seemed deep enough to raise the barrier, and its way in lay within about 30 kJ/mol of that top, ωB97M-V at 25 °C settles it for all methods. Every method's barrier is along the path that is lowest by ωB97M-V, which needn't be its own lowest. Rates are Eyring's, with no tunnelling or recrossing. The continuum is that of pure water at 25 °C at every temperature, which is a rough stand-in for a hot or concentrated bath, and its own entropy is counted in the energy. Bringing molecules together costs a gas's entropy here, so a barrier from the separate reactants probably grows too fast with temperature, by roughly 15 kJ/mol in 100 K, and these rates give no reliable activation energy."}, "known_errors": "These calculations missed their check against measurements, in every method. On 31 measured rates of molecules in water, ωB97M-V's barriers are 13 kJ/mol (17%) off on average, which is over a hundredfold in rate. It orders 49 of 53 clearly different pairs of molecules' rates rightly, but its differences are about as far off as the measured ones are large. Against 19 etch rates of Si, Ge and their compounds, each taken as one site's barrier, it's 27 kJ/mol (30%) off, and orders only 16 of 21 clear pairs rightly, so it doesn't predict selectivities. Its 22 activation energies are 30 kJ/mol (51%) too low on average. No molecule tested an oxidation, fluoride's attack on Si, or any bond of Si or Ge but Si–O, and nothing tested HfO₂, ZrO₂, a low-k film or any III–V compound but AlN. For metals, ωB97M-V's barriers are 15 kJ/mol (29%) too low on average for eight exchanges on dissolved Al and Ga. Against nine etch rates of metals' oxides they are 44 (54%) too low, and order only 8 of 14 clear pairs rightly. In our own tests, three new searches in place of the one, with an earlier and less thorough way of following them up, moved 102 barriers by 4 kJ/mol (6%) on average, 13 of them by over 10, and by at most 26. Converging and vibrating the structures again in a triple-zeta basis on every atom moved 21 smaller cases' barriers by 1.2 kJ/mol (1.4%) on average, and by at most 4. The forces leave out the grid's response. Adding it, on a finer grid, moved 34 structures' free energies by 0.3 kJ/mol on average (0.4% of a typical barrier), and by at most 3.", "separate_reactants": {"about": "The zero of every level is the cluster alone at 1 mol/L, and the etchant together with its waters at 1 mol/L, each in the continuum. Its metal has taken up no more water there, so the other levels include any that it then binds.", "cluster": {"centre": "Ta6", "centre's_charge": 1.95, "centre's_neighbours": [{"atoms": "Ta6–N5", "group": "NH(Ta), which leaves", "length_ang": 2.019, "bond_order": 0.9, "charge": -1.04, "hydrogen_bonds_accepted": 0}, {"atoms": "Ta6–O7", "group": "O", "length_ang": 1.756, "bond_order": 1.75, "charge": -0.79, "hydrogen_bonds_accepted": 0, "angle_from_the_leaving_atom": 105}, {"atoms": "Ta6–O8", "group": "OH", "length_ang": 1.929, "bond_order": 0.9, "charge": -0.82, "hydrogen_bonds_accepted": 0, "angle_from_the_leaving_atom": 110}, {"atoms": "Ta6–O9", "group": "OH", "length_ang": 1.929, "bond_order": 0.9, "charge": -0.82, "hydrogen_bonds_accepted": 0, "angle_from_the_leaving_atom": 110}], "highest_filled_eV": -10.154, "lowest_empty_eV": 0.555, "imaginary_modes_counted_as_real_per_cm": ["8i"]}, "etchant_with_its_waters": {"molecules": "H₂O₂ + 3 H₂O", "highest_filled_eV": -10.452}}, "mechanism": "binding first: the metal takes a new group, beside its waters or in place of one, and the bond breaks afterwards", "lowest_path_found": [{"point": "the reactants' complex", "molecules": "Ta₂H₁₁NO₉ + H₂O₂", "free_energy_at_25_C_kJ_per_mol": {"ωB97M-V": -99.8, "PBE0-D3(BJ)": -83.9, "r²SCAN-D4": -101.3, "LC-ωPBE-D3(BJ)": -107.8, "ωB97M-V in C-PCM": -124.6}, "energy_without_thermal_terms_by_ωB97M-V_kJ_per_mol": -184.3, "centre": "Ta6", "centre's_charge": 1.94, "centre's_neighbours": [{"atoms": "Ta6–N5", "group": "NH₂(Ta), which leaves", "length_ang": 2.198, "bond_order": 0.53, "charge": -0.95, "hydrogen_bonds_accepted": 0}, {"atoms": "Ta6–O7", "group": "OH", "length_ang": 1.979, "bond_order": 0.77, "charge": -0.81, "hydrogen_bonds_accepted": 1, "angle_from_the_leaving_atom": 135}, {"atoms": "Ta6–O9", "group": "OH", "length_ang": 2.021, "bond_order": 0.68, "charge": -0.85, "hydrogen_bonds_accepted": 1, "angle_from_the_leaving_atom": 80}, {"atoms": "Ta6–O12", "group": "O", "length_ang": 1.757, "bond_order": 1.76, "charge": -0.77, "hydrogen_bonds_accepted": 0, "angle_from_the_leaving_atom": 109}, {"atoms": "Ta6–O14", "group": "OH", "length_ang": 2.006, "bond_order": 0.71, "charge": -0.85, "hydrogen_bonds_accepted": 1, "angle_from_the_leaving_atom": 81}]}, {"point": "saddle 1", "what": "Between the two ends of its descents, Ta6–O11 forms.", "unstable_mode_per_cm": "89i", "that_mode_mostly_changes": ["Ta6–O11"], "free_energy_at_25_C_kJ_per_mol": {"ωB97M-V": -94.5, "PBE0-D3(BJ)": -74.6, "r²SCAN-D4": -93.2, "LC-ωPBE-D3(BJ)": -100.2, "ωB97M-V in C-PCM": -123.1}, "energy_without_thermal_terms_by_ωB97M-V_kJ_per_mol": -173.5, "centre": "Ta6", "centre's_charge": 1.93, "centre's_neighbours": [{"atoms": "Ta6–N5", "group": "NH₂(Ta), which leaves", "length_ang": 2.245, "bond_order": 0.45, "charge": -0.96, "hydrogen_bonds_accepted": 0}, {"atoms": "Ta6–O7", "group": "O", "length_ang": 1.76, "bond_order": 1.73, "charge": -0.79, "hydrogen_bonds_accepted": 0, "angle_from_the_leaving_atom": 100}, {"atoms": "Ta6–O8", "group": "OH", "length_ang": 1.987, "bond_order": 0.74, "charge": -0.83, "hydrogen_bonds_accepted": 1, "angle_from_the_leaving_atom": 83}, {"atoms": "Ta6–O9", "group": "OH", "length_ang": 1.958, "bond_order": 0.87, "charge": -0.83, "hydrogen_bonds_accepted": 0, "angle_from_the_leaving_atom": 157}, {"atoms": "Ta6–O11", "group": "OH(O)", "length_ang": 3.178, "bond_order": 0.04, "charge": -0.45, "hydrogen_bonds_accepted": 0, "angle_from_the_leaving_atom": 93}, {"atoms": "Ta6–O12", "group": "OH", "length_ang": 2.029, "bond_order": 0.63, "charge": -0.84, "hydrogen_bonds_accepted": 1, "angle_from_the_leaving_atom": 78}]}, {"point": "intermediate 1", "what": "an intermediate with the bond whole, and a new group other than water on the metal", "molecules": "Ta₂H₁₃NO₁₁", "free_energy_at_25_C_kJ_per_mol": {"ωB97M-V": -114.1, "PBE0-D3(BJ)": -86.5, "r²SCAN-D4": -115.0, "LC-ωPBE-D3(BJ)": -118.8, "ωB97M-V in C-PCM": -151.6}, "energy_without_thermal_terms_by_ωB97M-V_kJ_per_mol": -190.9, "centre": "Ta6", "centre's_charge": 1.97, "centre's_neighbours": [{"atoms": "Ta6–N5", "group": "NH₂(Ta), which leaves", "length_ang": 2.249, "bond_order": 0.47, "charge": -0.96, "hydrogen_bonds_accepted": 0}, {"atoms": "Ta6–O7", "group": "OH", "length_ang": 1.942, "bond_order": 0.89, "charge": -0.81, "hydrogen_bonds_accepted": 0, "angle_from_the_leaving_atom": 164}, {"atoms": "Ta6–O8", "group": "OH", "length_ang": 1.941, "bond_order": 0.89, "charge": -0.81, "hydrogen_bonds_accepted": 0, "angle_from_the_leaving_atom": 82}, {"atoms": "Ta6–O9", "group": "OH", "length_ang": 1.926, "bond_order": 0.93, "charge": -0.81, "hydrogen_bonds_accepted": 0, "angle_from_the_leaving_atom": 81}, {"atoms": "Ta6–O11", "group": "OH(O)", "length_ang": 2.319, "bond_order": 0.28, "charge": -0.39, "hydrogen_bonds_accepted": 0, "angle_from_the_leaving_atom": 82}, {"atoms": "Ta6–O12", "group": "OH", "length_ang": 1.912, "bond_order": 0.98, "charge": -0.77, "hydrogen_bonds_accepted": 0, "angle_from_the_leaving_atom": 97}]}, {"point": "saddle 2", "what": "Between the two ends of its descents, H16 moves from O14 to O4 and H26 moves from O11 to O14.", "unstable_mode_per_cm": "278i", "that_mode_mostly_changes": ["O4–H16", "O14–H16"], "free_energy_at_25_C_kJ_per_mol": {"ωB97M-V": -80.1, "PBE0-D3(BJ)": -69.5, "r²SCAN-D4": -96.5, "LC-ωPBE-D3(BJ)": -90.7, "ωB97M-V in C-PCM": -107.5}, "energy_without_thermal_terms_by_ωB97M-V_kJ_per_mol": -152.0, "centre": "Ta6", "centre's_charge": 1.95, "centre's_neighbours": [{"atoms": "Ta6–N5", "group": "NH₂(Ta), which leaves", "length_ang": 2.304, "bond_order": 0.39, "charge": -0.96, "hydrogen_bonds_accepted": 0}, {"atoms": "Ta6–O7", "group": "OH", "length_ang": 1.948, "bond_order": 0.88, "charge": -0.82, "hydrogen_bonds_accepted": 0, "angle_from_the_leaving_atom": 83}, {"atoms": "Ta6–O8", "group": "OH", "length_ang": 1.957, "bond_order": 0.86, "charge": -0.82, "hydrogen_bonds_accepted": 0, "angle_from_the_leaving_atom": 174}, {"atoms": "Ta6–O9", "group": "OH", "length_ang": 1.937, "bond_order": 0.91, "charge": -0.81, "hydrogen_bonds_accepted": 0, "angle_from_the_leaving_atom": 88}, {"atoms": "Ta6–O11", "group": "O(O)", "length_ang": 2.117, "bond_order": 0.53, "charge": -0.48, "hydrogen_bonds_accepted": 1, "angle_from_the_leaving_atom": 88}, {"atoms": "Ta6–O12", "group": "OH", "length_ang": 1.941, "bond_order": 0.88, "charge": -0.81, "hydrogen_bonds_accepted": 0, "angle_from_the_leaving_atom": 85}], "other_changing_bonds": [{"atoms": "O4–H16", "length_ang": 1.308, "bond_order": 0.33}, {"atoms": "O11–H26", "length_ang": 1.459, "bond_order": 0.22}, {"atoms": "O14–H16", "length_ang": 1.123, "bond_order": 0.51}, {"atoms": "O14–H26", "length_ang": 1.049, "bond_order": 0.61}]}, {"point": "intermediate 2", "what": "an intermediate with the bond whole, and a new group other than water on the metal", "molecules": "Ta₂H₁₃NO₁₁", "free_energy_at_25_C_kJ_per_mol": {"ωB97M-V": -115.2, "PBE0-D3(BJ)": -86.9, "r²SCAN-D4": -116.8, "LC-ωPBE-D3(BJ)": -119.2, "ωB97M-V in C-PCM": -147.0}, "energy_without_thermal_terms_by_ωB97M-V_kJ_per_mol": -192.6, "centre": "Ta6", "centre's_charge": 1.97, "centre's_neighbours": [{"atoms": "Ta6–N5", "group": "NH₂(Ta), which leaves", "length_ang": 2.305, "bond_order": 0.4, "charge": -0.96, "hydrogen_bonds_accepted": 0}, {"atoms": "Ta6–O7", "group": "OH", "length_ang": 1.958, "bond_order": 0.85, "charge": -0.83, "hydrogen_bonds_accepted": 0, "angle_from_the_leaving_atom": 175}, {"atoms": "Ta6–O8", "group": "OH", "length_ang": 1.938, "bond_order": 0.91, "charge": -0.81, "hydrogen_bonds_accepted": 0, "angle_from_the_leaving_atom": 91}, {"atoms": "Ta6–O9", "group": "OH", "length_ang": 1.934, "bond_order": 0.92, "charge": -0.81, "hydrogen_bonds_accepted": 0, "angle_from_the_leaving_atom": 81}, {"atoms": "Ta6–O11", "group": "O(O)", "length_ang": 2.127, "bond_order": 0.49, "charge": -0.51, "hydrogen_bonds_accepted": 1, "angle_from_the_leaving_atom": 86}, {"atoms": "Ta6–O12", "group": "OH", "length_ang": 1.951, "bond_order": 0.86, "charge": -0.82, "hydrogen_bonds_accepted": 0, "angle_from_the_leaving_atom": 82}]}, {"point": "saddle 3", "what": "Between the two ends of its descents, Ta6–N5 breaks.", "unstable_mode_per_cm": "87i", "that_mode_mostly_changes": ["N5–Ta6"], "free_energy_at_25_C_kJ_per_mol": {"ωB97M-V": -72.1, "PBE0-D3(BJ)": -50.4, "r²SCAN-D4": -77.8, "LC-ωPBE-D3(BJ)": -75.8, "ωB97M-V in C-PCM": -108.9}, "energy_without_thermal_terms_by_ωB97M-V_kJ_per_mol": -147.3, "centre": "Ta6", "centre's_charge": 1.9, "centre's_neighbours": [{"atoms": "Ta6–N5", "group": "NH₂(Ta), which leaves", "length_ang": 3.029, "bond_order": 0.07, "charge": -0.96, "hydrogen_bonds_accepted": 0}, {"atoms": "Ta6–O7", "group": "O", "length_ang": 1.763, "bond_order": 1.72, "charge": -0.8, "hydrogen_bonds_accepted": 0, "angle_from_the_leaving_atom": 175}, {"atoms": "Ta6–O8", "group": "OH", "length_ang": 2.049, "bond_order": 0.59, "charge": -0.83, "hydrogen_bonds_accepted": 2, "angle_from_the_leaving_atom": 81}, {"atoms": "Ta6–O9", "group": "OH", "length_ang": 1.958, "bond_order": 0.84, "charge": -0.84, "hydrogen_bonds_accepted": 0, "angle_from_the_leaving_atom": 79}, {"atoms": "Ta6–O11", "group": "O(O)", "length_ang": 2.122, "bond_order": 0.5, "charge": -0.5, "hydrogen_bonds_accepted": 1, "angle_from_the_leaving_atom": 77}, {"atoms": "Ta6–O12", "group": "OH", "length_ang": 1.977, "bond_order": 0.78, "charge": -0.86, "hydrogen_bonds_accepted": 1, "angle_from_the_leaving_atom": 69}]}, {"point": "the products' complex", "molecules": "TaH₈NO₅ + TaH₅O₆", "free_energy_at_25_C_kJ_per_mol": {"ωB97M-V": -193.7, "PBE0-D3(BJ)": -172.0, "r²SCAN-D4": -206.0, "LC-ωPBE-D3(BJ)": -199.4, "ωB97M-V in C-PCM": -241.5}, "energy_without_thermal_terms_by_ωB97M-V_kJ_per_mol": -260.8, "centre": "Ta6", "centre's_charge": 2.0, "centre's_neighbours": [{"atoms": "Ta6–N5", "group": "NH₃(Ta), which leaves", "length_ang": 6.411, "bond_order": 0, "charge": -0.8, "hydrogen_bonds_accepted": 0}, {"atoms": "Ta6–O7", "group": "OH", "length_ang": 1.949, "bond_order": 0.86, "charge": -0.83, "hydrogen_bonds_accepted": 0}, {"atoms": "Ta6–O9", "group": "OH", "length_ang": 1.908, "bond_order": 0.97, "charge": -0.82, "hydrogen_bonds_accepted": 0}, {"atoms": "Ta6–O10", "group": "O(O)", "length_ang": 1.98, "bond_order": 0.72, "charge": -0.51, "hydrogen_bonds_accepted": 0}, {"atoms": "Ta6–O11", "group": "O(O)", "length_ang": 2.006, "bond_order": 0.64, "charge": -0.49, "hydrogen_bonds_accepted": 1}, {"atoms": "Ta6–O12", "group": "OH", "length_ang": 1.922, "bond_order": 0.94, "charge": -0.79, "hydrogen_bonds_accepted": 0}, {"atoms": "Ta6–O14", "group": "OH₂", "length_ang": 2.252, "bond_order": 0.32, "charge": -0.72, "hydrogen_bonds_accepted": 0}]}], "barrier": {"at_25_C_kJ_per_mol": {"ωB97M-V": 43.0, "PBE0-D3(BJ)": 36.4, "r²SCAN-D4": 39.0, "LC-ωPBE-D3(BJ)": 43.4, "ωB97M-V in C-PCM": 44.1}, "range_over_the_methods_kJ_per_mol": 7.7, "that_range_as_percent_of_ωB97M-V's_barrier": 18, "by_ωB97M-V_it_runs": "from intermediate 2 to saddle 3", "its_parts_by_ωB97M-V_kJ_per_mol": {"energy_in_a_vacuum": 11.3, "the_continuum": 33.9, "zero_point_energy": -3.8, "thermal_enthalpy": -2.2, "minus_T_times_entropy": 3.9}, "the_same_rise_by_the_structures'_B3LYP-D4_kJ_per_mol": 33.2}, "rates": [{"celsius": 25, "barrier_by_ωB97M-V_kJ_per_mol": 43.0, "log10_of_the_rate_per_second_with_1_mol_per_L_of_etchant": {"ωB97M-V": 5.3, "PBE0-D3(BJ)": 6.4, "r²SCAN-D4": 6.0, "LC-ωPBE-D3(BJ)": 5.2, "ωB97M-V in C-PCM": 5.1}}, {"celsius": 80, "barrier_by_ωB97M-V_kJ_per_mol": 43.8, "log10_of_the_rate_per_second_with_1_mol_per_L_of_etchant": {"ωB97M-V": 6.4, "PBE0-D3(BJ)": 7.4, "r²SCAN-D4": 7.0, "LC-ωPBE-D3(BJ)": 6.3, "ωB97M-V in C-PCM": 6.1}}], "net_reaction": {"about": "That bond's reaction with the neutral reagent, between separate molecules in the continuum with no explicit water, each at 1 mol/L but for water, which is pure. Against eight measured equilibria, ωB97M-V's net reactions are 28 kJ/mol (109%) too favourable for the four in which HF replaces a borate's OH, and 6 (47%) off on average for the rest.", "smiles": "OO + [O]=[Ta]([OH])([OH])[NH][Ta](=[O])([OH])[OH] >> [NH2][Ta](=[O])([OH])[OH] + [O]=[Ta]([OH])([OH])[O]O", "free_energy_at_25_C_kJ_per_mol": {"ωB97M-V": -31.3, "PBE0-D3(BJ)": -27.4, "r²SCAN-D4": -38.4, "LC-ωPBE-D3(BJ)": -28.5, "CCSD(T)": -28.2, "ωB97M-V in C-PCM": -33.6}, "energy_without_thermal_terms_by_ωB97M-V_kJ_per_mol": -25.1}, "other_saddles_or_held_points": {"about": "These are the structures' own B3LYP-D4 energies, with no thermal terms, above the reactants' complex. None is on the paths above.", "list": [{"between": ["the products' complex", "intermediate 1"], "is_a_saddle": false, "energy_kJ_per_mol": 45.8, "changing_bonds_ang": ["N–Ta 3.79"]}]}, "starts_in_the_search": 9058, "series": ["MO(OH)₂–NHMO(OH)₂, in which what changes is the element M", "TaO(OH)₂–NHTaO(OH)₂ with each etchant"], "structures_ang": {"the separate cluster": ["O 1.448 -1.079 -2.802", "Ta 0.127 -0.381 -1.878", "O -1.469 -1.450 -2.061", "O -0.241 1.424 -2.452", "N 0.719 -0.368 0.050", "Ta -0.038 0.330 1.787", "O -1.573 1.060 1.346", "O -0.296 -1.123 3.030", "O 1.159 1.637 2.548", "H -1.533 -2.271 -2.574", "H 0.242 1.897 -3.149", "H 1.640 -0.805 0.201", "H -1.157 -1.457 3.326", "H 0.972 2.585 2.629"], "the reactants' complex": ["O -1.365 -1.075 0.438", "Ta -1.468 1.159 0.303", "O -1.992 1.061 2.158", "O -1.566 3.084 0.286", "N 0.621 0.964 1.159", "Ta 2.037 -0.546 0.420", "O 1.980 -1.971 -0.952", "O -0.441 1.055 -1.362", "O 0.906 -1.704 1.630", "O -0.616 -1.155 -2.907", "O -0.536 -2.175 -1.892", "O 3.539 -0.420 1.323", "O -3.154 0.743 -0.532", "O 2.236 0.809 -1.045", "H -1.591 0.892 3.021", "H 2.568 -2.741 -0.918", "H 0.548 1.097 -1.400", "H -0.626 -0.313 -2.372", "H 0.936 -1.568 2.589", "H -1.321 3.607 -0.493", "H 0.544 0.874 2.176", "H 1.035 1.890 1.000", "H -1.189 -1.514 -0.436", "H -3.565 -0.118 -0.700", "H -0.628 -1.409 1.027", "H 0.432 -2.183 -1.639", "H 2.674 1.658 -0.882"], "saddle 1": ["O -1.871 0.757 0.423", "Ta -0.785 1.250 -0.892", "O 0.832 2.078 0.340", "O -1.679 0.374 -2.375", "N 0.705 -0.372 -0.749", "Ta 1.059 -1.708 1.020", "O 2.580 -2.450 0.534", "O -0.403 -2.786 0.213", "O 0.780 -2.433 2.817", "O -2.568 -2.134 1.631", "O -1.798 -1.095 2.270", "O 1.513 0.123 1.766", "O -1.295 3.123 -1.097", "O 0.756 1.913 -2.618", "H 0.617 2.899 0.812", "H -1.368 0.455 -3.290", "H 1.966 0.175 2.621", "H -0.442 -3.045 -0.719", "H -0.037 -2.144 3.258", "H -1.886 -2.526 1.019", "H 1.625 0.025 -0.970", "H 0.501 -0.999 -1.535", "H 1.180 1.390 1.022", "H -0.772 3.759 -1.609", "H 1.160 1.228 -3.176", "H -1.862 -0.340 1.612", "H 1.491 2.479 -2.329"], "intermediate 1": ["O 1.720 -1.120 0.945", "Ta 0.377 -1.697 -0.094", "O -0.588 -2.794 1.212", "O 0.560 -0.463 -1.741", "N -0.972 0.004 0.413", "Ta -0.340 2.108 0.893", "O 0.643 3.777 1.042", "O -1.156 2.466 -0.831", "O 0.723 1.154 2.187", "O 2.656 1.214 -0.117", "O 1.362 1.614 -0.602", "O -1.853 2.565 1.969", "O 1.280 -3.119 -1.107", "O -1.552 -2.322 -1.404", "H -1.456 -3.196 1.070", "H 1.068 0.824 -1.217", "H 1.107 -0.820 -2.456", "H -1.227 1.924 -1.629", "H 1.119 0.272 2.016", "H 2.457 0.348 0.337", "H -1.433 -0.301 1.277", "H -1.720 0.047 -0.284", "H -1.893 2.457 2.933", "H 0.875 -3.543 -1.878", "H 1.555 3.960 0.775", "H -1.479 -2.110 -2.349", "H -1.834 -3.250 -1.364"], "saddle 2": ["O 1.782 -1.829 -0.137", "Ta 0.021 -2.099 -0.135", "O -0.224 -2.708 1.702", "O -0.259 -1.289 -2.013", "N -1.186 -0.392 0.458", "Ta -0.384 1.675 1.086", "O -2.064 1.758 2.067", "O 0.122 3.469 1.681", "O 0.676 0.782 2.440", "O 2.492 0.626 0.494", "O 1.339 1.271 -0.076", "O -0.966 2.259 -0.671", "O -0.514 -3.841 -0.859", "O 1.175 0.611 -2.482", "H -1.078 -2.855 2.135", "H 0.506 -0.280 -2.341", "H -1.145 -1.202 -2.398", "H -0.180 4.261 1.210", "H 1.572 0.499 2.171", "H 2.327 -0.335 0.251", "H -1.752 -0.707 1.251", "H -1.856 -0.185 -0.289", "H -0.636 2.191 -1.577", "H -0.344 -4.041 -1.793", "H -2.780 1.113 2.153", "H 1.324 0.941 -1.497", "H 2.031 0.308 -2.831"], "intermediate 2": ["O 1.784 -1.203 0.946", "Ta 0.377 -1.761 0.006", "O -0.428 -2.947 1.312", "O 0.557 -0.404 -1.724", "N -0.916 -0.075 0.510", "Ta -0.186 2.073 0.915", "O 0.587 3.846 1.219", "O -1.737 2.416 2.025", "O 0.852 1.130 2.247", "O 2.664 1.265 -0.045", "O 1.348 1.662 -0.501", "O -1.084 2.412 -0.783", "O 1.200 -3.040 -1.228", "O -1.606 -2.304 -1.251", "H -1.241 -3.445 1.137", "H 0.897 0.505 -1.386", "H 1.161 -0.711 -2.419", "H -2.603 2.740 1.737", "H 1.244 0.246 2.091", "H 2.501 0.358 0.314", "H -1.348 -0.354 1.398", "H -1.696 -0.013 -0.150", "H -1.128 1.862 -1.578", "H 0.780 -3.317 -2.055", "H 1.432 4.122 0.836", "H -1.707 -1.820 -2.088", "H -1.703 -3.243 -1.482"], "saddle 3": ["O -1.706 0.873 0.433", "Ta -0.443 1.643 -1.191", "O -0.563 3.517 -0.740", "O -0.449 -0.469 -1.864", "N 0.863 1.125 0.267", "Ta 1.138 -1.590 1.582", "O 1.288 -3.103 2.474", "O 0.620 -2.189 -0.308", "O 3.000 -1.243 1.085", "O -1.750 -2.269 0.863", "O -0.961 -1.281 1.572", "O 1.001 -0.166 2.947", "O 0.880 1.855 -2.559", "O -2.151 1.713 -2.107", "H 0.089 3.957 -0.173", "H -1.307 -0.828 -2.138", "H 0.004 -1.174 -1.281", "H 1.163 -2.873 -0.728", "H 3.269 -0.545 0.470", "H -1.127 -2.532 0.145", "H 0.678 1.206 1.267", "H 1.849 1.326 0.088", "H 0.510 -0.326 3.766", "H 1.231 1.154 -3.129", "H -3.050 1.392 -1.954", "H -1.416 0.019 0.932", "H -2.662 0.809 0.281"], "the products' complex": ["O -2.866 1.277 1.387", "Ta -0.951 1.312 0.855", "O -1.598 0.052 -0.550", "O -0.141 0.023 2.013", "N -1.604 2.961 -0.680", "Ta 1.420 -2.692 -0.609", "O 3.156 -2.914 -1.464", "O 0.762 1.511 -0.174", "O 0.106 -1.712 -1.586", "O 1.893 -2.953 1.296", "O 0.505 -2.417 1.155", "O 0.843 -4.466 -1.072", "O -0.703 2.833 2.034", "O 2.255 -0.622 -0.313", "H 2.975 -0.518 0.329", "H 1.668 0.197 -0.244", "H -0.047 -4.694 -1.382", "H 0.892 2.034 -0.978", "H -0.549 -1.044 -1.234", "H -3.168 1.923 2.042", "H -0.971 3.766 -0.699", "H -2.533 3.329 -0.454", "H -2.537 -0.146 -0.679", "H -1.265 3.586 2.262", "H 3.936 -2.350 -1.359", "H -1.658 2.606 -1.639", "H 0.178 -0.881 1.743"]}, "run_times": ["search by a learned potential (OrbMol-v2) plus a model of solvation (27 atoms): 700 s on 32 vCPUs (AMD EPYC).", "convergence of saddles, with the descents to their ends, by B3LYP-D4 in C-PCM water, in PySCF, 8 runs (27 atoms): 484 to 1,476 s each on 16 vCPUs (AMD EPYC, Intel Xeon).", "relaxation of the lowest candidates by B3LYP-D4 in C-PCM water, in PySCF, 8 runs (27 atoms): 254 to 920 s each on 16 vCPUs (AMD EPYC, Intel Xeon).", "search by a learned potential (OrbMol-v2) plus a model of solvation, 8 runs (9 to 27 atoms): 14 to 1,694 s each on 16 vCPUs (AMD EPYC, Intel Xeon).", "vibrations by B3LYP-D4 in C-PCM water, in PySCF, 7 runs (27 atoms): 707 to 1,251 s each on 32 vCPUs (AMD EPYC, Intel Xeon).", "def2-TZVPD single points in PySCF, in four functionals in SMD water, and in ωB97M-V also in C-PCM and a vacuum, 13 runs (27 atoms): 918 to 1,502 s each on 8 vCPUs (AMD EPYC, Intel Xeon).", "relaxed scan of a bond by B3LYP-D4 in C-PCM water, in PySCF (27 atoms): 1,218 s on 16 vCPUs (AMD EPYC).", "relaxation of the lowest candidates by B3LYP-D4 in C-PCM water, in PySCF (14 atoms): 260 s on 8 vCPUs (AMD EPYC).", "vibrations by B3LYP-D4 in C-PCM water, in PySCF (14 atoms): 252 s on 16 vCPUs (AMD EPYC).", "relaxation of the lowest candidates by B3LYP-D4 in C-PCM water, in PySCF, 5 runs (4 to 13 atoms): 19 to 233 s each on 4 vCPUs (AMD EPYC).", "vibrations by B3LYP-D4 in C-PCM water, in PySCF, 5 runs (4 to 13 atoms): 13 to 184 s each on 4 vCPUs (AMD EPYC, Intel Xeon).", "search by a learned potential (OrbMol-v2) plus a model of solvation, 3 runs (4 to 9 atoms): 60 to 246 s each on 4 vCPUs (AMD EPYC).", "def2-TZVPD single points in PySCF, in four functionals in SMD water, and in ωB97M-V also in C-PCM and a vacuum, 6 runs (4 to 14 atoms): 22 to 483 s each on 4 vCPUs (AMD EPYC, Intel Xeon)."]}